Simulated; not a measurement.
{"formula": "Ca2CuO3", "space_group": "Immm", "property": "the elastic constants, and the bulk, shear and Young's moduli", "method": {"name": "small strains, starting from the crystal as relaxed in RPBE", "program": "our DFT code", "run_in": "RPBE", "as_run": ["Our DFT code strained the relaxed crystal, in RPBE."], "by_quantity": ["bulk modulus: RPBE, Hill's mean"], "in_general": "The cell is strained slightly along each independent direction, its atoms are relaxed, and the elastic constants are read from the stresses, in the ground state's own method and magnetic order. The moduli are Hill's means for a dense polycrystal at 0 K. They say how a perfect crystal gives at first, and nothing of when it yields or breaks. Our DFT code, VASP or ABINIT gives the forces and stresses, and our own scripts fit the constants to them. Outside our DFT code they also relax the atoms, and they correct VASP's stress for its cutoff."}, "notes": ["Our DFT code strained the relaxed crystal, in RPBE."], "values": {"bulk_modulus_in_GPa": 99, "shear_modulus_in_GPa": 54, "Young's_modulus_in_GPa": 137}, "structure": {"cell": {"a": 3.343, "b": 3.874, "c": 12.313}, "sites": [["Ca", "4i", 0, 0, 0.3508], ["Cu", "2a", 0, 0, 0], ["O", "2d", 0.5, 0, 0.5], ["O", "4i", 0, 0, 0.1607]], "relaxed_in": "RPBE", "starting_structure": "a measured one from the Crystallography Open Database"}, "notes_on_the_results": {"notes": ["Elastic constants in GPa (atoms relaxed under strains of about 1%, x along a and y in the plane of a and b, averaged over magnetic domains): C₁₁ = 160, C₁₂ = 23.0, C₁₃ = 40.6, C₂₂ = 214, C₂₃ = 106, C₃₃ = 217, C₄₄ = 94.8, C₅₅ = 38.3, C₆₆ = 27.1.", "A polycrystal, by Hill's mean: bulk modulus 99.4 GPa, shear modulus 54.0 GPa, Young's modulus 137 GPa, Poisson's ratio 0.27."]}, "run_times": {"this_calculation": ["Our DFT code, RPBE relaxation in a fixed cell for the elastic constants, 9 runs (12 atoms, 11×11×11 k-mesh, spin-polarised): from 30 s (2 steps) to 2.9 min (5 steps) on 16 vCPUs, summing to 13 min."]}}